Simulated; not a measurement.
{"title": "Ca dissolved in NbSi₂", "series": ["Ca in silicides, on a metal's site", "Ca in silicides, on a non-metal's site", "Guests in NbSi₂, on the Nb site", "Guests in NbSi₂, on the Si site"], "method": "Plane-wave PAW DFT in our DFT code, in a neutral periodic cell of the ideal crystal, of fixed size, at 0 K, with no zero-point energy or spin–orbit coupling. The learned potential PET-OMat-S 1.0 proposed starting structures, and gives none of the values. r²SCAN relaxed them with quicker settings: a 2×2×2 k-mesh, a smearing of 0.2 eV, coarser grids, larger cores for a host's late metals, and plane waves that fade out around 390 eV. r²SCAN's energies are single points at those structures, on a 5×5×5 mesh (interpolated from a coarser one) with that cutoff at 390 eV and a search for lower electronic and magnetic states, and are extrapolated from a smearing of 0.1 eV to none. PBEsol, RPBE and optB86b-vdW gave single points on the coarse mesh, with spin only where r²SCAN has moments and with those structures stretched to each one's own lattice, and take r²SCAN's correction for the mesh.", "definitions": "A solution energy is that of putting one guest atom in the crystal, and is positive where that costs energy. The guest comes from face-centred cubic Ca. A removed host atom goes to a reservoir at either of two limits. Each is where the host meets that pure element (body-centred cubic Nb; diamond-cubic Si) or, if that comes first, where the other element's vacancies cost nothing. Each method has its own limits, which are named as in r²SCAN. These are outer bounds, which ignore antisites, the host's other compounds and any that the guest would form. A relaxation volume is by how much the defect would swell the crystal at a fixed shape (which the bulk modulus also assumes), from the cell's pressure. The strain energy is roughly what that swelling would take off the solution energy, and hasn't been taken off. A route's highest saddle includes the making of any vacancy, and so is its activation energy in equilibrium, along its easiest direction. Routes and sites that aren't listed aren't compared, and may be lower.", "known_errors": "These solution energies haven't been checked against measurements. In compounds, activation energies were on average 51% off the measured ones, and 9 of 10 were too high. That misses our mark for the values. In tests, a final mesh 1.6 times as dense moved 9 solution energies by 0.03 eV on average (0.9% of their size, and 0.06 eV at most). Cells of twice the size moved 15 solution energies by 0.05 eV on average (1.4% of their size, and 0.19 eV at most). VASP in our DFT code's place moved 9 solution energies by 0.01 eV on average (0.3% of their size, and 0.03 eV at most).", "host": {"name": "NbSi₂", "structure": "CrSi₂ type", "space_group": "P6_222 (180)", "r²SCAN lattice constants, Å": [4.795, 4.795, 6.582], "r²SCAN bulk modulus, GPa": 185, "supercell": "162 sites, at least 13.16 Å from their images", "formation energy, eV per atom": {"r²SCAN": -0.54, "PBEsol": -0.66, "RPBE": -0.53, "optB86b-vdW": -0.53}, "r²SCAN mean Bader charges, e": {"Nb": 0.9, "Si": -0.45}, "r²SCAN chemical potentials, in eV from the pure elements'": {"Nb-rich": {"Nb": 0.0, "Si": -0.8}, "Si-rich": {"Nb": -1.61, "Si": 0.0}}}, "sites": {"on the Nb site": {"solution energy, eV": {"against pure Nb": {"r²SCAN": 3.31, "PBEsol": 2.98, "RPBE": 3.14, "optB86b-vdW": 2.72}, "Nb-rich": {"r²SCAN": 3.31, "PBEsol": 2.98, "RPBE": 3.14, "optB86b-vdW": 2.72}, "Si-rich": {"r²SCAN": 1.7, "PBEsol": 1.0, "RPBE": 1.56, "optB86b-vdW": 1.12}}, "agreement": "r²SCAN, PBEsol, RPBE and optB86b-vdW put its value against pure Nb from 2.72 to 3.31 eV, a spread of 18% of r²SCAN's value.", "in r²SCAN": {"guest's nearest atoms' distances, Å": {"Si": [2.68, 2.68, 2.68, 2.68, 2.8, 2.8, 2.8, 2.8, 2.91, 2.91], "Nb": [3.26, 3.26, 3.26, 3.26]}, "guest's Bader charge, e": 1.11, "guest's Bader volume, Å³": 10.6, "guest's moment, μB": 0.0, "relaxation volume, Å³": 10.4, "those distances in the perfect crystal, Å": {"Si": [2.61, 2.61, 2.61, 2.61, 2.74, 2.74, 2.74, 2.74, 2.84, 2.84], "Nb": [3.25, 3.25, 3.25, 3.25]}, "guest's distance from the site, Å": 0.0, "largest move of a host atom, Å": 0.09, "strain energy of the fixed cell, eV": 0.03, "atoms around the guest (x y z from it, Å)": "Si -1.24 -0.68 2.28; Si 1.24 0.68 2.28; Si -1.24 0.68 -2.28; Si 1.24 -0.68 -2.28; Si 2.46 -1.33 0.02; Si -2.46 1.33 0.02; Si -2.46 -1.33 -0.02; Si 2.46 1.33 -0.02; Si 0.00 -2.91 0.00; Si 0.00 2.91 0.00; Nb -1.20 -2.08 -2.21; Nb 1.20 2.08 -2.21; Nb -1.20 2.08 2.21; Nb 1.20 -2.08 2.21"}}, "on the Si site": {"solution energy, eV": {"against pure Si": {"r²SCAN": 3.36, "PBEsol": 3.47, "RPBE": 3.39, "optB86b-vdW": 3.01}, "Nb-rich": {"r²SCAN": 2.56, "PBEsol": 2.48, "RPBE": 2.6, "optB86b-vdW": 2.21}, "Si-rich": {"r²SCAN": 3.36, "PBEsol": 3.47, "RPBE": 3.39, "optB86b-vdW": 3.01}}, "agreement": "r²SCAN, PBEsol, RPBE and optB86b-vdW put its value against pure Si from 3.01 to 3.47 eV, a spread of 14% of r²SCAN's value.", "in r²SCAN": {"guest's nearest atoms' distances, Å": {"Si": [2.72, 2.72, 2.8, 2.86, 2.86, 3.1, 3.1, 3.27, 3.27], "Nb": [2.79, 2.79, 2.86, 2.86, 2.98]}, "guest's Bader charge, e": 1.12, "guest's Bader volume, Å³": 10.7, "guest's moment, μB": 0.0, "relaxation volume, Å³": 14.4, "those distances in the perfect crystal, Å": {"Si": [2.56, 2.56, 2.63, 2.84, 2.84, 3.16, 3.16], "Nb": [2.61, 2.61, 2.74, 2.74, 2.84]}, "guest's distance from the site, Å": 0.01, "largest move of a host atom, Å": 0.18, "strain energy of the fixed cell, eV": 0.05, "atoms around the guest (x y z from it, Å)": "Si -1.23 0.73 2.32; Si 0.02 -1.42 -2.32; Nb 1.33 -0.71 2.35; Nb 0.05 1.51 -2.35; Si -2.42 -1.40 0.00; Si 2.54 -1.30 0.04; Si 0.14 2.85 -0.05; Nb -2.44 1.48 0.02; Nb 0.06 -2.86 -0.03; Nb 2.58 1.49 0.00; Si -1.09 -1.94 2.15; Si -2.23 0.02 -2.15; Si 2.44 0.03 -2.17; Si 1.24 2.11 2.17"}}}, "compared": {"Nb-rich": {"lowest of these sites": {"r²SCAN": "Si site", "PBEsol": "Si site", "RPBE": "Si site", "optB86b-vdW": "Si site"}, "each route's highest saddle over the guest on its lowest site, eV": {"by Si vacancies": {"r²SCAN": 2.03, "PBEsol": 2.25, "RPBE": 1.94, "optB86b-vdW": 2.09}}}, "Si-rich": {"lowest of these sites": {"r²SCAN": "Nb site", "PBEsol": "Nb site", "RPBE": "Nb site", "optB86b-vdW": "Nb site"}, "each route's highest saddle over the guest on its lowest site, eV": {"by Si vacancies": {"r²SCAN": 4.49, "PBEsol": 5.71, "RPBE": 4.55, "optB86b-vdW": 4.78}}}}, "run_times": ["r²SCAN relaxation of the perfect supercell, in our DFT code (162 atoms): 75 s on 16 vCPUs (AMD EPYC).", "r²SCAN single points at the full cutoff, on the fine mesh with a search for lower electronic states, and on the coarse mesh, in our DFT code, 3 runs (162 atoms): 32 to 38 s each on one H100.", "single points in PBEsol, RPBE, optB86b-vdW, in our DFT code, 3 runs (162 atoms): 11 to 16 s each on one H100.", "relaxations of a reference crystal or molecule in each functional, in our DFT code, 8 runs (1 to 9 atoms): 5 to 38 s each on 8 vCPUs (AMD EPYC, Intel Xeon 6975P-C).", "a search for single sites' forms with the learned potential PET-OMat-S 1.0, which only proposes structures, 2 runs (162 atoms): 52 to 73 s each on 4 vCPUs (AMD EPYC).", "r²SCAN relaxations of one site, in our DFT code, 2 runs (162 atoms): 130 to 146 s each on 8 vCPUs (AMD EPYC 9755)."]}